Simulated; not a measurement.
{"formula": "Y2Co2IrB6", "space_group": "Cmmm", "property": "optical response and colour of a metal", "method": {"name": "r²SCAN", "program": "dft", "known_error": "In our tests on 21 metals, its reflectance near 633 nm missed the measured one by 4 percentage points in the median, but by 19 to 28 in copper, TiN and AuAl₂, and in an earlier test by 38 in VN."}, "notes": ["The spectrum is that of independent particles, without local fields or spin–orbit coupling. The free electrons' damping isn't calculated, but taken as 0.1 eV. The transitions between bands are smeared by 0.1 eV, and their lifetimes, which would smooth peaks and dips, are left out.", "A reflectance is a flat surface's at normal incidence, and the colour is that of its mirror reflection in daylight. They and ε are means over polarisations. The film is free-standing and has that mean ε, and the sunlight is AM1.5G. The sphere is far smaller than the wavelength, and a value for a range is a mean over photon energy.", "The lowest plasmon is taken as the first energy at which ε₁ rises through zero with an ε₂ under 2, or under 5 if that zero is sharp. The strongest peak of energy loss can lie far higher. Over 8 eV ε₁ often grazes zero, so the plasmon can be many eV wide, and another zero could have counted. Its energy hasn't been tested against measurement.", "The remaining notes are on the crystal's structure and ground state.", "r²SCAN puts the magnetic metals Cr, Fe and Co too low in energy beside many of their compounds, so one that has been made can seem unstable, most of all where that element is among its competing phases."], "values": {"unscreened_plasma_energy_of_free_electrons_eV": 2.75, "least_unscreened_plasma_energy_over_polarisations_eV": 2.23, "polarisation_of_plasmon_and_onset": "along c", "lowest_plasmon_eV": 18.77, "interband_onset_eV": null, "reflectance_percent": {"450 nm": 51, "550 nm": 54, "633 nm": 54, "650 nm": 53}, "permittivity_at_633_nm": {"ε1": 3.8, "ε2": 23}, "interband_ε2": {"0.5 eV": 59, "0.75 eV": 46, "1 eV": 31, "1.25 eV": 29, "1.5 eV": 25, "2 eV": 23, "3 eV": 13, "5 eV": 6.6}, "colour_CIELAB": {"L*": 79, "a*": -2, "b*": 2, "C*": 3}, "sunlight_absorbed_by_an_opaque_piece_percent": 44, "daylight_through_a_10_nm_film_percent": 21, "width_of_hyperbolic_range_eV": 0.0, "absorption_of_a_small_sphere_in_water_um2_per_um3": {"400 to 700 nm": 15, "700 to 1350 nm": 5.1}, "mean_interband_ε2_from_800_to_2500_nm": 36}, "structure": {"cell": {"a": 7.931, "b": 8.553, "c": 3.505}, "sites": [["Y", "4i", 0, 0.2222, 0], ["Co", "4g", 0.2667, 0, 0], ["Ir", "2c", 0.5, 0, 0.5], ["B", "4h", 0.1092, 0, 0.5], ["B", "8q", 0.237, 0.3534, 0.5]], "relaxed_in": "r²SCAN", "starting_structure": "a calculated one, made by putting other elements into a structure from the Materials Project or the Crystallography Open Database and relaxing it with the learned potential PET-OMat"}, "ground_state": {"method": "r²SCAN", "program": "dft", "energy_above_hull_meV_per_atom": 31, "magnetic_order": "none"}, "notes_on_the_results": {"notes": ["The free electrons' plasma energy is 2.75 eV (2.2 along a, 2.8 along b and 3.1 along c). The plasmon is given for light polarised along c, where the crystal conducts best. That polarisation's ε₁ first rises through zero at 0.92 eV, but with an ε₂ of 32 that is too damped to count as a plasmon. The lowest zero that is sharp, or has little loss, is the plasmon at 18.77 eV.", "For light polarised along c, the ε₂ of the transitions between bands is already over 1 at 0.3 eV, the lowest energy that is looked at, so no onset is given. A clear window, in which it stays under 1 just above the plasmon, is looked for only where the plasmon lies under 5 eV.", "At 633 nm, by axis, ε is 3.4 + 27i along a, −0.61 + 18i along b and 8.7 + 22i along c. Depending on the polarisation, it reflects 57% along a, 53% along b and 51% along c, a contrast of 6 points.", "The absorption of a small sphere of it in water has no strong, clear peak between 0.5 and 5 eV, but rises to 50 μm² per μm³ by 5 eV. The sphere's plasmon needs ε₁ near −3.5 and a small ε₂.", "From 1.36 eV to 4.13 eV, ε₁ is negative for one polarisation and positive for another, and that is the widest of several such stretches. But to count as hyperbolic it has to be larger in size than ε₂ in both, and no such range is 0.05 eV wide. Within that stretch it comes nearest at 3.25 eV, where ε is −2.8 + 9.4i along a, 3.2 + 10i along b and −2.9 + 11i along c."]}, "run_times": {"this_property": ["r²SCAN single point with independent-particle optics (11 atoms, 512 k-points, 112 bands, k·p interpolation between the k-points): 2.0 min on 4 vCPUs (AMD EPYC)."]}}